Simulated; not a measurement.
{"formula": "BaSe2O5", "space_group": "P2_1/c", "property": "effective masses", "method": {"name": "r²SCAN without spin–orbit coupling or phonons, as the bare bands' conductivity masses, averaged over each edge's carriers at 300 K", "program": "The DFT code and BoltzTraP2 26.3.1", "known_error": "We have no test on bands as narrow as its holes', whose masses depend strongly on the functional, and whose real carriers often hop as small polarons, while in our tests the electrons' masses of 12 semiconductors were 8% off HSE06's."}, "notes": ["A carrier's mass is the harmonic mean over directions.", "The distance to the next band is the least at one k-point, among the states within 0.1 eV of the edge.", "Coordinates of k are in the reciprocal axes of the conventional cell.", "The remaining notes are on the crystal's structure and ground state.", "The gap in r²SCAN is typically 20 to 30% too narrow, by our tests."], "structure": {"cell": {"a": 4.577, "b": 11.756, "c": 9.786, "beta": 92.48}, "sites": [["Ba", "4e", 0.2434, 0.1692, 0.4619], ["Se", "4e", 0.1852, 0.6053, 0.7436], ["Se", "4e", 0.2688, 0.5808, 0.355], ["O", "4e", 0.1169, 0.0358, 0.1578], ["O", "4e", 0.1554, 0.1566, 0.7584], ["O", "4e", 0.2335, 0.6913, 0.4598], ["O", "4e", 0.2404, 0.5585, 0.9043], ["O", "4e", 0.2887, 0.6388, 0.2001]], "relaxed_in": "r²SCAN", "starting_structure": "a calculated one from the Materials Project"}, "values": {"electron_mass_mₑ": 2.3, "electron_masses_by_direction_mₑ": {"along a": 0.83, "normal to the ab plane": 13, "along b": 32}, "electron_density_of_states_mass_mₑ": 5.8, "effective_density_of_conduction_states_at_300_K_per_cm3": 3.5e+20, "conduction_bottom_at": "near k = (0.47, 0.01, 0.29)", "distance_to_the_next_conduction_band_eV": 0.0, "hole_mass_mₑ": 6.0, "hole_masses_by_direction_mₑ": {"along a": 3.1, "along b": 9.8, "normal to the ab plane": 15}, "hole_density_of_states_mass_mₑ": 7.3, "effective_density_of_valence_states_at_300_K_per_cm3": 4.9e+20, "valence_top_at": "near k = (0.47, 0.01, 0.29)", "distance_to_the_next_valence_band_eV": 0.0}, "ground_state": {"method": "r²SCAN", "program": "dft", "energy_above_hull_meV_per_atom": 0, "magnetic_order": "none"}, "run_times": {"this_property": ["r²SCAN single point with band energies, 6 runs (32 atoms, 20 k-points): from 10 s (bands at 12 k-points) to 58 s (bands at 247 k-points) on 16 vCPUs (AMD EPYC), summing to 3.7 min.", "r²SCAN single point with band energies (32 atoms, 20 k-points, bands at 2 k-points): 23 s on 4 vCPUs (AMD EPYC).", "BoltzTraP2, band interpolation and Boltzmann transport (32 atoms, 12 bands, 417 irreducible k-points): 14 s on 4 vCPUs (AMD EPYC).", "Together these used 62 vCPU-minutes."]}}